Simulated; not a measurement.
{"formula": "CaInGa4", "space_group": "P6/mmm", "property": "optical response and colour of a metal", "method": {"name": "r²SCAN", "program": "dft", "known_error": "In our tests on 21 metals, its reflectance near 633 nm missed the measured one by 4 percentage points in the median, but by 19 to 28 in copper, TiN and AuAl₂, and in an earlier test by 38 in VN."}, "notes": ["The spectrum is that of independent particles, without local fields or spin–orbit coupling. The free electrons' damping isn't calculated, but taken as 0.1 eV. The transitions between bands are smeared by 0.1 eV, and their lifetimes, which would smooth peaks and dips, are left out.", "A reflectance is a flat surface's at normal incidence, and the colour is that of its mirror reflection in daylight. They and ε are means over polarisations. The film is free-standing and has that mean ε, and the sunlight is AM1.5G. The sphere is far smaller than the wavelength, and a value for a range is a mean over photon energy.", "The lowest plasmon is taken as the first energy at which ε₁ rises through zero with an ε₂ under 2, or under 5 if that zero is sharp. The strongest peak of energy loss can lie far higher. Over 8 eV ε₁ often grazes zero, so the plasmon can be many eV wide, and another zero could have counted. Its energy hasn't been tested against measurement."], "structure": {"cell": {"a": 4.636, "c": 6.628}, "sites": [["Ca", "1a", 0, 0, 0], ["In", "1b", 0, 0, 0.5], ["Ga", "4h", "1/3", "2/3", 0.2777]], "relaxed_in": "r²SCAN", "starting_structure": "a calculated one from the Alexandria database"}, "values": {"unscreened_plasma_energy_of_free_electrons_eV": 6.8, "least_unscreened_plasma_energy_over_polarisations_eV": 5.0, "polarisation_of_plasmon_and_onset": "across c", "lowest_plasmon_eV": 12.85, "interband_onset_eV": null, "reflectance_percent": {"450 nm": 81, "550 nm": 82, "633 nm": 78, "650 nm": 77}, "permittivity_at_633_nm": {"ε1": -28, "ε2": 31}, "interband_ε2": {"0.5 eV": 120, "0.75 eV": 82, "1 eV": 80, "1.25 eV": 47, "1.5 eV": 55, "2 eV": 31, "3 eV": 8.8, "5 eV": 4.3}, "plasmonic_quality_−ε1/ε2_at_633_nm": 0.89, "colour_CIELAB": {"L*": 92, "a*": -3, "b*": 0, "C*": 3}, "sunlight_absorbed_by_an_opaque_piece_percent": 21, "daylight_through_a_10_nm_film_percent": 11, "width_of_hyperbolic_range_eV": 0.0, "absorption_of_a_small_sphere_in_water_um2_per_um3": {"400 to 700 nm": 6.8, "700 to 1350 nm": 2.1}, "mean_interband_ε2_from_800_to_2500_nm": 72}, "ground_state": {"method": "r²SCAN", "program": "dft", "energy_above_hull_meV_per_atom": 116, "magnetic_order": "none"}, "notes_on_the_results": {"notes": ["The free electrons' plasma energy is 6.80 eV (7.5 across c and 5.0 along c). The plasmon is given for light polarised across c, where the crystal conducts best. With the transitions between bands, the lowest plasmon lies at 12.85 eV, where that polarisation's ε₁ rises through zero and ε₂, with the free electrons' part, is 0.09.", "For light polarised across c, the ε₂ of the transitions between bands is already over 1 at 0.3 eV, the lowest energy that is looked at, so no onset is given. A clear window, in which it stays under 1 just above the plasmon, is looked for only where the plasmon lies under 5 eV.", "At 633 nm, by axis, ε is −42 + 29i across c and −0.18 + 36i along c. Depending on the polarisation, it reflects 85% across c and 63% along c, a contrast of 22 points.", "The absorption of a small sphere of it in water has no strong, clear peak between 0.5 and 5 eV, but rises to 79 μm² per μm³ by 5 eV. The sphere's plasmon needs ε₁ near −3.5 and a small ε₂.", "From 0.71 eV to 0.98 eV, ε₁ is negative for one polarisation and positive for another, and that is the widest of several such stretches. But to count as hyperbolic it has to be larger in size than ε₂ in both, and no such range is 0.05 eV wide. Within that stretch it comes nearest at 0.84 eV, where ε is −82 + 106i across c and 24 + 55i along c.", "The remaining notes are on the crystal's structure and ground state.", "The crystal's relaxation began in space group Cmmm with 6 atoms in the primitive cell, and ended within 0.03 Å of the higher symmetry of space group P6/mmm."]}, "run_times": {"this_property": ["r²SCAN single point with independent-particle optics (6 atoms, 480 k-points, 240-point k-mesh for the optics, 82 bands, k·p interpolation between the k-points): 74 s on 4 vCPUs (Intel Xeon)."]}}